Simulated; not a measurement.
{"formula": "CdBeO2", "space_group": "I-42d", "property": "refractive index and optical absorption", "method": {"name": "r²SCAN by independent particles, moved to HSE06's gap, without excitons, local fields, phonons or spin–orbit coupling", "program": "dft", "known_error": "In our tests on 54 crystals with direct gaps over 1.2 eV, it missed the refractive index measured below the gap by 3% on average, while Abbe numbers were about a quarter too high, and absorption near the edge was often only half the measured."}, "notes": ["The onsets share the error of HSE06's gap. In our tests on 31 oxides and halides of Zn, Cd, Ga, In, Ge, Sn or Sb, HSE06's gap was nearly always narrower than the measured one, by 0.55 eV on average.", "The remaining notes are on the crystal's structure and ground state.", "The gap of an oxide of Zn, Cd, In or tetravalent Sn in r²SCAN is often half the real one."], "structure": {"cell": {"a": 4.648, "c": 7.667}, "sites": [["Cd", "4a", 0, 0, 0], ["Be", "4b", 0, 0, 0.5], ["O", "8d", 0.3496, 0.25, 0.125]], "relaxed_in": "r²SCAN", "starting_structure": "a calculated one from the Alexandria database"}, "values": {"refractive_index_at_long_wavelengths": 1.99, "electronic_permittivity": 3.95, "refractive_index_at_589_nm": 2.05, "refractive_index_at_589_nm_by_polarisation": {"across c": 2.06, "along c": 2.03}, "birefringence_at_long_wavelengths": 0.031, "birefringence_at_589_nm": 0.028, "abbe_number": 17, "onset_of_direct_absorption_at_1_per_μm_eV": 3.05, "onset_above_band_gap_eV": 0.14, "onset_of_direct_absorption_at_10_per_μm_eV": 3.81, "direct_absorption_at_589_nm_per_μm": 0, "efficiency_of_an_ideal_solar_cell_0.5_μm_thick_by_direct_absorption_percent": 3.8}, "ground_state": {"method": "r²SCAN", "program": "dft", "energy_above_hull_meV_per_atom": 108, "magnetic_order": "none"}, "notes_on_the_results": {"notes": ["Every transition is moved up by 0.99 eV, which makes the least direct gap 3.00 eV, as in HSE06. The band gap in HSE06 is 2.91 eV, and without phonons nothing is absorbed between the two.", "The transition across r²SCAN's least direct gap, at Γ, is allowed: its Kane energy 2|p|²/m is 1.56 eV, as a mean over polarisations (0.00 across c and 4.7 along c).", "Some polarisation reaches 1 per μm at 3.01 eV, and at 3.22 eV all of them do, a spread of 0.22 eV. By axis, it is first reached at 3.22 eV across c and 3.01 eV along c.", "Up to 10 eV, the mean ε₂, smoothed, has a peak of 3.3 at 6.9 eV.", "Sunlight (AM1.5G) offers 2.4 mA/cm² above the band gap of 2.91 eV, of which a film 500 nm thick on a mirror, with no reflection at its front, absorbs 1.6 by direct transitions. With only the radiative loss of a perfect absorber with that gap, a film's efficiency would be 3.8%."]}, "run_times": {"this_property": ["HSE06 single point with band energies (8 atoms, 5×5×5 k-mesh, bands at 5 k-points): 46 s on 16 vCPUs (AMD EPYC).", "r²SCAN single point with independent-particle optics, 2 runs (8 atoms, 200 k-points): 7 s (1 k-point for the optics, 12 empty bands) and 65 s (21 empty bands) on 4 vCPUs.", "Together these used 17 vCPU-minutes."]}}